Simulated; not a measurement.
{"formula": "CaMn(SO4)2", "space_group": "C2/m", "property": "dielectric response", "method": {"name": "r²SCAN+U (U = 1.7 eV on Mn) finite displacements for the vibrations and the Born charges, by forces and Berry phases, and HSE06 perturbation theory for the electronic permittivity, at 0 K, in its magnetic order and averaged over that order's domains", "program": "dft", "known_error": "In our tests of this method on magnetic insulators in which HSE06 gave a value, most of them with a U, the electronic permittivity was typically 5% from the measured one (12 crystals, whose mean errors reached 10%), and the static one typically 7% (15, many measured at room temperature, whose mean errors reached 21%)."}, "notes": ["Perturbation theory here doesn't take r²SCAN with spin, so the electronic permittivity is HSE06's, on the same structure.", "The indices and the reflectance, at normal incidence, hold well below the gap and above the vibrations, and the polarisability is by Clausius and Mossotti's relation. A single permittivity is a mean over directions, and the single index and the reflectance follow from the mean electronic permittivity. The principal indices are listed lowest first, and the birefringence is their spread.", "Tensors have x along a and y in the plane of a and b, and a Born tensor is that of the atom at its site's listed position, with a row for each direction of the field. An element's sites are numbered in the structure's order.", "The listed frequencies are harmonic, at Γ and transverse, with each degenerate set given once, and a negative one is imaginary. Stability away from Γ wasn't calculated.", "The remaining notes are on the crystal's structure and ground state.", "In our tests on oxides of divalent Mn or Ni, the gap in r²SCAN with a U was mostly too narrow, by up to 1.8 eV.", "r²SCAN+U can choose the wrong magnetic order, or give one to a crystal that really has none."], "values": {"static_permittivity": null, "electronic_permittivity": 2.54, "ionic_permittivity": null, "refractive_index": 1.59, "principal_refractive_indices": [1.59, 1.593, 1.602], "birefringence": 0.012, "reflectance_below_the_gap": 0.053, "electronic_polarisability_Å3_per_formula_unit": 12.6, "static_permittivity_tensor": null, "electronic_permittivity_tensor": [[2.53, 0, 0], [0, 2.56, 0], [0, 0, 2.54]], "born_charges_e": [{"site": "Ca", "mean": 2.55, "tensor": [[2.48, 0, 0.22], [0, 2.48, 0], [-0.33, 0, 2.69]]}, {"site": "Mn", "mean": 2.53, "tensor": [[2.63, 0, -0.31], [0, 2.56, 0], [0.37, 0, 2.42]]}, {"site": "S", "mean": 3.72, "tensor": [[3.64, 0, 0.18], [0, 3.99, 0], [-0.12, 0, 3.53]]}, {"site": "O1", "mean": -1.47, "tensor": [[-1.83, 0, -0.76], [0, -0.93, 0], [-0.72, 0, -1.64]]}, {"site": "O2", "mean": -1.52, "tensor": [[-1.67, 0, 0.6], [0, -1.03, 0], [0.74, 0, -1.86]]}, {"site": "O3", "mean": -1.64, "tensor": [[-1.35, -0.79, 0.02], [-0.77, -2.28, 0.07], [0.04, 0.05, -1.29]]}], "infrared_active_frequencies_cm-1": [-37, 99, 126, 172, 185, 209, 221, 289, 291, 447, 472, 589, 596, 649, 991, 1034, 1110, 1169], "permittivity_that_each_adds": null, "other_optical_frequencies_cm-1": [121, 130, 155, 172, 230, 274, 435, 479, 593, 596, 668, 995, 1026, 1114, 1242], "highest_polar_longitudinal_frequency_cm-1": 1261}, "structure": {"cell": {"a": 8.132, "b": 5.306, "c": 7.2, "beta": 91.75}, "sites": [["Ca", "2a", 0, 0, 0], ["Mn", "2c", 0, 0, 0.5], ["S", "4i", 0.362, 0, 0.7372], ["O", "4i", 0.2527, 0, 0.5727], ["O", "4i", 0.2753, 0, 0.9131], ["O", "8j", 0.0311, 0.2706, 0.2666]], "relaxed_in": "r²SCAN+U (U = 1.7 eV on Mn)", "starting_structure": "a calculated one, made by putting other elements into a structure from the Materials Project or the Crystallography Open Database and relaxing it with the learned potential PET-OMat"}, "ground_state": {"method": "r²SCAN+U", "program": "dft", "energy_above_hull_meV_per_atom": 18, "magnetic_order": "antiferromagnetic"}, "notes_on_the_results": {"notes": ["The static permittivity is too unsure to count as a result. A vibration at Γ is imaginary, at 37i cm⁻¹, so in r²SCAN+U the crystal would distort, unless zero-point motion or heat holds it. The ions' response holds only at a minimum. Moving the atoms along the vibration at 37i cm⁻¹ would lower the space group to C2. From the electrons and the real vibrations alone, the static permittivity would be 7.97 along b, and from 6.01 to 6.31 in the plane of a and c, with a mean of 6.76. That leaves out a polar vibration that came out imaginary or at zero, so a real crystal's value may be far higher for a field along that vibration's dipole.", "The lowest optical vibration's kinetic energy is 73% O and 25% Ca, and the highest one's 56% O and 44% S.", "By site, the lowest vibration's kinetic energy is 38% O3, 33% O2 and 25% Ca.", "The structure's symmetry forbids piezoelectricity.", "For comparison, the crystal was relaxed again and calculated wholly in PBEsol, with a U of 3.9 eV on Mn. Its volume there is 0.4% larger. Its gap on the k-mesh is then 4.83 eV. That gives a mean electronic permittivity of 2.76 and no firm static one, with the lowest vibration at 8i cm⁻¹. That relaxation, and any run in PBEsol with phonons or Berry phases, count in this record's times, but not in its values."]}, "run_times": {"this_property": ["r²SCAN+U finite-difference Γ-point phonons with their ground state (24 atoms, 45 k-points, spin-polarised): 3.5 min on one H100 GPU.", "r²SCAN+U single point with Berry-phase polarisation, 15 runs (24 atoms, 45 k-points, spin-polarised): 37 s to 2.9 min each on 16 vCPUs, summing to 19 min.", "r²SCAN+U single point with Berry-phase polarisation, 22 runs (24 atoms, 45 k-points, spin-polarised): 2.3 to 11 min each on 4 vCPUs, summing to 1.9 h.", "HSE06 single point (24 atoms, 12 k-points, spin-polarised): 50 s on 16 vCPUs (AMD EPYC).", "HSE06 DFPT permittivity and Born charges with their ground state (24 atoms, 12 k-points, spin-polarised): 9.2 min on 32 vCPUs (AMD EPYC).", "PBEsol+U single point, 2 runs (24 atoms, spin-polarised): 10 s (45 k-points) and 15 s (160 k-points) on 16 vCPUs.", "PBEsol+U relaxation (24 atoms, 45 k-points, spin-polarised, 6 steps): 9 s on 16 vCPUs (AMD EPYC).", "PBEsol+U single point with band energies (24 atoms, 160 k-points, bands at 147 k-points, spin-polarised): 5 s on one H100 GPU.", "PBEsol+U single point with band energies, 2 runs (24 atoms, 160 k-points, spin-polarised): 19 s (bands at 15 k-points) and 35 s (bands at 51 k-points) on 16 vCPUs.", "PBEsol+U DFPT Γ-point phonons, permittivity and Born charges with their ground state (24 atoms, 45 k-points, spin-polarised): 1.7 min on one H100 GPU.", "Together these used 18 vCPU-hours and 5.3 min of an H100."]}}